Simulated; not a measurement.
{"formula": "PdAu2", "space_group": "R-3m", "property": "orbital make-up of the electronic states", "method": {"name": "r²SCAN, with Löwdin's projections of the states", "program": "our DFT code", "known_error": "In our tests on 61 crystals, our DFT code and VASP agreed within 0.05 eV on a centre and 1 point on a share nine times in ten, but another choice of orbitals often changes a share by 10 to 60% of itself, and typically moves a centre by 0.1 eV, or by 0.3 for an early metal's d and 0.7 for a metal's p."}, "notes": ["Our DFT code projects the states on free atoms' orbitals, made orthogonal by Löwdin's method, and our own script averages over energy, so counts and shares are approximate.", "A shell's centre is the mean energy of the middle 80% of its filled states, over all its element's atoms, and its marks are the means around their 10% and 90% points. Its count includes its share of the bonds, so a formally empty shell has one too.", "Energies are from the Fermi level, and states are counted down to −12 eV. A shell may have gaps between its marks, so its centre is a mean and needn't be a level. Weight in a distant band can pull a mark far out, and the centre too.", "Densities of states are of both spins, and are converged to about 5%, except beside narrow peaks and in dips. Those at the Fermi level are averaged over about 0.1 eV, so beside a steep edge they take in its tail.", "The rest of the states lies in shells that aren't named, such as most elements' outer s, or in no orbital, as between the atoms. Most metals' empty p shells aren't projected on, so their neighbours' counts and shares take in part of that weight.", "These states are calculated without spin–orbit coupling, which would split Au 5d."], "values": {"filled_shells": {"Pd 4d": {"electrons_per_atom": 9.4, "centre_eV": -2.08, "lower_mark_eV": -4.5, "upper_mark_eV": -0.6}, "Au 5d": {"electrons_per_atom": 9.8, "centre_eV": -4.16, "lower_mark_eV": -6.1, "upper_mark_eV": -1.8}}, "states_at_the_fermi_level_per_eV_per_atom": 0.42, "mean_states_per_eV_per_atom_in_ranges_from_the_fermi_level": {"−1.5 to 0 eV": 1.23, "−0.3 to 0 eV": 0.51, "0 to 0.3 eV": 0.34, "0 to 1.5 eV": 0.29}, "shares_at_the_fermi_level_percent": {"Pd 4d": 56, "Au 5d": 13, "the rest": 30}, "states_at_the_fermi_level_per_eV_per_atom_of_its_element": {"Pd 4d": 0.7, "Au 5d": 0.084}}, "structure": {"cell": {"a": 2.87, "c": 42.017}, "sites": [["Pd", "3a", 0, 0, 0], ["Pd", "3b", 0, 0, 0.5], ["Au", "6c", 0, 0, 0.1124], ["Au", "6c", 0, 0, 0.2788]], "relaxed_in": "r²SCAN", "starting_structure": "a calculated one from the Alexandria database"}, "ground_state": {"method": "r²SCAN", "program": "our DFT code", "energy_above_hull_meV_per_atom": 48, "magnetic_order": "none"}, "notes_on_the_results": {"notes": ["Within 1.5 eV of the Fermi level the density of states, per eV and atom and averaged over about 0.1 eV, is highest (2.06) at −0.80 eV. Within 1.5 eV of the Fermi level it is lowest (0.26) at +1.45 eV.", "The remaining notes are on the crystal's structure and ground state.", "Another structure of this formula, one from Alexandria in space group C2/m, lies 42 meV per atom below the crystal."]}, "run_times": {"this_property": ["Our DFT code, r²SCAN single point with density of states (6 atoms, 14×14×14 k-mesh, 26×26×26 k-mesh for the density of states): 26 s on 16 vCPUs (AMD EPYC)."]}}